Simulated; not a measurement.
{"formula": "GaSnF5", "space_group": "Immm", "property": "refractive index and optical absorption", "method": {"name": "r²SCAN by independent particles, moved to HSE06's gap, without excitons, local fields, phonons or spin–orbit coupling", "program": "dft", "known_error": "In our tests on 54 crystals with direct gaps over 1.2 eV, it missed the refractive index measured below the gap by 3% on average, while Abbe numbers were about a quarter too high, and absorption near the edge was often only half the measured."}, "notes": ["The onsets rest on HSE06's gap, which is too narrow in such halides, and leave out excitons, which lower a real edge and so take back part of that error. In our tests on five, that gap lay from 1.5 eV under the measured edge of absorption to 0.3 above it.", "Coordinates of k are in the reciprocal axes of the conventional cell.", "The remaining notes are on the crystal's structure and ground state.", "The gap of a halide in r²SCAN is typically 25 to 35% too narrow, by our tests."], "caution": "The crystal's structure or ground state is in some doubt; see the notes after the results.", "values": {"refractive_index_at_long_wavelengths": 1.63, "electronic_permittivity": 2.65, "refractive_index_at_589_nm": 1.66, "refractive_index_at_589_nm_by_polarisation": {"along a": 1.66, "along b": 1.65, "along c": 1.66}, "birefringence_at_long_wavelengths": 0.015, "birefringence_at_589_nm": 0.013, "abbe_number": 29, "onset_of_direct_absorption_at_1_per_μm_eV": 5.36, "onset_above_band_gap_eV": 1.04, "onset_of_direct_absorption_at_10_per_μm_eV": 5.42, "direct_absorption_at_589_nm_per_μm": 0, "efficiency_of_an_ideal_solar_cell_0.5_μm_thick_by_direct_absorption_percent": 0.0}, "structure": {"cell": {"a": 3.898, "b": 6.781, "c": 8.317}, "sites": [["Ga", "2a", 0, 0, 0], ["Sn", "2c", 0.5, 0.5, 0], ["F", "2b", 0, 0.5, 0.5], ["F", "4g", 0, 0.2814, 0], ["F", "4i", 0, 0, 0.2223]], "relaxed_in": "r²SCAN", "starting_structure": "a calculated one from the Alexandria database"}, "ground_state": {"method": "r²SCAN", "program": "dft", "energy_above_hull_meV_per_atom": 73, "magnetic_order": "none"}, "notes_on_the_results": {"notes": ["Every transition is moved up by 0.91 eV, which makes the least direct gap 5.36 eV, as in HSE06. The band gap in HSE06 is 4.32 eV, and without phonons nothing is absorbed between the two.", "The transition across r²SCAN's least direct gap, at the zone-boundary point k = (0, 0.5, 0.5), is allowed: its Kane energy 2|p|²/m is 2.95 eV, as a mean over polarisations (0.00 along a, 6.2 along b and 2.6 along c).", "Some polarisation reaches 1 per μm at 5.36 eV, and at 5.63 eV all of them do, a spread of 0.27 eV. By axis, it is first reached at 5.63 eV along a, 5.36 eV along b and 5.36 eV along c.", "Up to 12 eV, the mean ε₂, smoothed by 0.1 eV, has peaks of 4.5 at 5.9 eV, 3.1 at 7.2 eV and 2.0 at 9.0 eV.", "The remaining notes are on the crystal's structure and ground state.", "Another structure of this formula, one from Alexandria in space group C2/c, lies 52 meV per atom below the crystal."]}, "run_times": {"this_property": ["HSE06 single point with band energies (7 atoms, 45 k-points, bands at 7 k-points): 8 s on 16 vCPUs (AMD EPYC).", "r²SCAN single point with independent-particle optics (7 atoms, 144 k-points, 55 bands, k·p interpolation between the k-points): 23 s on 4 vCPUs (AMD EPYC).", "r²SCAN single point with independent-particle optics (7 atoms, 144 k-points, 1 k-point for the optics, 14 empty bands): 10 s on 4 vCPUs (AMD EPYC).", "Together these used 4.3 vCPU-minutes."]}}